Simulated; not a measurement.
{"formula": "K3PtH5", "space_group": "P4/mbm", "property": "large polarons", "method": {"name": "r²SCAN, by Fröhlich's model and Feynman's solution of it, from the band masses, the Born charges and the vibrations at Γ", "program": "dft", "known_error": "In our tests on six simple semiconductors and halides, the electrons' coupling lay within 20% of the value that follows from measurements in five (listed by Devreese, arXiv:cond-mat/0004497) and was half of it in CuCl (whose measured phonon we took from memory), and holes, edges of d or f bands and compounds of Pb, Bi or Po weren't tested."}, "notes": ["Spin–orbit coupling is left out. Where an edge is made of the levels of Pt, other than s levels, it can change that carrier's mass severalfold, and the other values change with the mass.", "Masses are in electron masses, at the polar phonons' energy from each band edge, and α is the Fröhlich coupling. The model leaves out short-range forces, which can trap a carrier whatever its α.", "Here k is in the reciprocal vectors of the cell that is given.", "The remaining notes are on the crystal's structure and ground state.", "The gap in r²SCAN is typically 20 to 30% too narrow, by our tests."], "caution": "Some of these results are doubtful; see the notes after them.", "values": {"electron_frohlich_coupling": 5.18, "electron_polaron_binding_meV": 186, "electron_polaron_mass_m_e": null, "hole_frohlich_coupling": 6.49, "hole_polaron_binding_meV": null, "hole_polaron_mass_m_e": null, "mean_longitudinal_polar_phonon_meV": 33}, "structure": {"cell": {"a": 7.356, "c": 5.719}, "sites": [["K", "2a", 0, 0, 0], ["K", "4h", 0.1833, 0.6833, 0.5], ["Pt", "2d", 0, 0.5, 0], ["H", "2b", 0, 0, 0.5], ["H", "8k", 0.3869, 0.8869, 0.2011]], "relaxed_in": "r²SCAN", "starting_structure": "a calculated one from the Materials Project"}, "ground_state": {"method": "r²SCAN", "program": "dft", "energy_above_hull_meV_per_atom": 4, "magnetic_order": "none"}, "notes_on_the_results": {"notes": ["ε∞ is 3.01 and ε₀ is 8.15, and 1/ε∞ − 1/ε₀, as a mean over directions, is 0.209. The longitudinal polar modes that screen most lie between 10 and 101 meV. One mean stands for them only roughly.", "Electrons, at a point near k = (0.29, 0.29, 0): the conductivity mass is 1.1, and α uses ⟨√m⟩² = 1.1. Summed over the polar modes, α is 5.18, and with a mean phonon of 33 meV the length √(ħ/2mω) is 10.0 Å. The polaron is bound by 186 meV, and its mass is 6.1. With the band's anisotropy, the coupling is taken to add to the polaron's mass as α = 5.72 would in a round band. By direction and band, the masses run from about 0.65 to 2.3 or more, so one mass stands for them only roughly. The polaron's mass counts as no value, since at so strong a coupling it rises steeply with any error in α, and the carrier may trap itself.", "Holes, at Z: the conductivity mass is 1.8, and α uses ⟨√m⟩² = 1.8. Summed over the polar modes, α is 6.49, and with a mean phonon of 33 meV the length √(ħ/2mω) is 8.0 Å. The polaron is bound by 246 meV, and its mass is 18. The polaron's binding and mass count as no value, since so strongly coupled a carrier may well trap itself and hop, which a large polaron's model doesn't describe."]}, "run_times": {"this_property": ["r²SCAN DFPT Γ-point phonons, permittivity and Born charges with their ground state (18 atoms, 36 k-points, further k-points of its own for the field's response): 32 s on 16 vCPUs (Intel Xeon).", "r²SCAN single point with band energies, 2 runs (18 atoms, 36 k-points): 8 s (bands at 49 k-points) and 13 s (bands at 91 k-points) on 16 vCPUs (Intel Xeon).", "r²SCAN single point with band energies (18 atoms, 36 k-points, bands at 7 k-points): 14 s on 4 vCPUs (Intel Xeon).", "Together these used 15 vCPU-minutes."]}}